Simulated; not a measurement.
{"formula": "CdSiN2", "space_group": "I-42d", "property": "Seebeck coefficient against doping and temperature", "of": {"carriers": "holes"}, "method": {"name": "Boltzmann equation at a constant relaxation time, on r²SCAN's bands with spin–orbit coupling", "program": "The DFT code and BoltzTraP2 26.3.1"}, "notes": ["BoltzTraP2 interpolated the bands from 160 k-points that symmetry leaves distinct, and misses further points near the edges by about 2 meV.", "Each mass is that of one parabolic band with as many holes and the same conductivity or Seebeck coefficient.", "The values without an axis are for grains of all orientations side by side.", "While one sign of carrier conducts, the coefficient depends on how the relaxation time changes with energy, and not on its length. The second set of values has scattering in proportion to the density of states, which in doped crystals missed measurements by more, nearly always falling short, and sometimes had the wrong sign.", "Doping only moves the Fermi level in the static crystal's bands, which is crude at 10²¹ per cm³. Phonon drag and polarons are left out, and whether the crystal can be so doped or so heated isn't calculated.", "The remaining notes are on the crystal's structure and ground state.", "The gap in r²SCAN is typically 20 to 30% too narrow, by our tests."], "caution": "Some of these results are doubtful; see the notes after them.", "structure": {"cell": {"a": 4.801, "c": 8.165}, "sites": [["Cd", "4a", 0, 0, 0], ["Si", "4b", 0, 0, 0.5], ["N", "8d", 0.3429, 0.25, 0.125]], "relaxed_in": "r²SCAN", "starting_structure": "a calculated one from the Alexandria database"}, "values": {"net_doping_per_cm3": [1e+18, 1e+19, 1e+20, 1e+21], "seebeck_coefficient_microvolt_per_K": {"300 K": [626, 429, 240, 109], "600 K": [756, 558, 362, 189], "900 K": [824, 626, 428, 240]}, "seebeck_coefficient_with_scattering_by_density_of_states_microvolt_per_K": {"300 K": [549, 352, 166, 23], "600 K": [656, 458, 263, 91], "900 K": [727, 529, 332, 148]}, "seebeck_coefficient_by_axis_microvolt_per_K": {"a": {"300 K": [625, 428, 239, 109], "600 K": [755, 557, 362, 188], "900 K": [822, 624, 427, 238]}, "c": {"300 K": [630, 432, 243, 108], "600 K": [757, 559, 364, 189], "900 K": [828, 630, 433, 245]}}, "conductivity_over_relaxation_time_1e18_per_ohm_m_s": {"300 K": [0.025, 0.25, 2.4, 20], "600 K": [0.019, 0.19, 1.9, 16], "900 K": [0.015, 0.15, 1.4, 13]}, "conductivity_over_relaxation_time_by_axis_1e18_per_ohm_m_s": {"a": {"300 K": [0.027, 0.27, 2.6, 22], "600 K": [0.021, 0.21, 2.0, 18], "900 K": [0.016, 0.16, 1.6, 15]}, "c": {"300 K": [0.02, 0.2, 1.9, 17], "600 K": [0.015, 0.15, 1.5, 13], "900 K": [0.012, 0.12, 1.2, 11]}}, "fermi_level_below_the_valence_band_top_eV": {"300 K": [-0.12, -0.06, 0.01, 0.11], "600 K": [-0.31, -0.19, -0.07, 0.07], "900 K": [-0.54, -0.36, -0.18, 0.01]}, "conductivity_mass_in_electron_masses": {"300 K": [1.1, 1.1, 1.2, 1.4], "600 K": [1.5, 1.5, 1.5, 1.7], "900 K": [1.9, 1.9, 1.9, 2.1]}, "seebeck_mass_in_electron_masses": {"300 K": [2.8, 2.8, 2.9, 4.0], "600 K": [3.8, 3.8, 3.9, 4.4], "900 K": [4.3, 4.3, 4.3, 4.5]}, "highest_power_factor_over_relaxation_time_1e10_W_per_m_K2_s": {"300 K": 24, "600 K": 59, "900 K": 78}, "doping_at_that_power_factor_per_cm3": {"300 K": 1e+21, "600 K": 1e+21, "900 K": 1e+21}, "seebeck_coefficient_at_that_power_factor_microvolt_per_K": {"300 K": 109, "600 K": 189, "900 K": 240}, "gap_of_these_bands_eV": 2.18}, "ground_state": {"method": "r²SCAN", "program": "dft", "energy_above_hull_meV_per_atom": 23, "magnetic_order": "none"}, "notes_on_the_results": {"notes": ["The bands have a gap of 2.18 eV, against a gap of 2.18 eV without spin–orbit coupling.", "Within 0.3 eV of their top, the valence bands have maxima at a point near k = (0.31, 0, 1) (4 valleys), at the zone-boundary point k = (0.5, 0, 0.5) (4 valleys, 0.12 eV lower), at a point near k = (0.42, 0, 0.6) (8 valleys, in one spin–orbit branch, 0.23 eV lower) and at the zone-boundary point k = (0.5, 0, 0.5) (4 valleys, in one spin–orbit branch, 0.24 eV lower). Here k is in the reciprocal axes of the conventional cell. Valleys with a barrier of under 15 meV between them count as one. Where the coupling parts the spins, a valley that is named for a point may lie beside it.", "The highest power factor is sought among the dopings of 10¹⁷ to 10²¹ per cm³ that give the coefficient the carriers' own sign, and leave the Fermi level within 0.5 eV of the gap. At 300, 600 and 900 K it is still rising at one of those limits.", "The remaining notes are on the crystal's structure and ground state.", "Another structure of this formula, one from the Materials Project in space group Pna2_1, lies 6 meV per atom below the crystal."], "on_the_method": {"known_error": "In our only tests with gaps over 1 eV in r²SCAN, on three oxides and TiCoSb, whose gaps reach 2.2 eV, it fell short of all 14 measured coefficients, typically by a third."}}, "run_times": {"this_property": ["r²SCAN+SOC single point with band energies, 2 runs (8 atoms, 5×5×5 k-mesh): 10 s (bands at 50 k-points) and 17 s (bands at 134 k-points) on 16 vCPUs (AMD EPYC).", "r²SCAN+SOC single point with band energies (8 atoms, 5×5×5 k-mesh, bands at 16 k-points): 16 s on 4 vCPUs (AMD EPYC).", "BoltzTraP2, band interpolation and Boltzmann transport (8 atoms, 10 bands, 160 irreducible k-points): 9 s on 4 vCPUs (AMD EPYC).", "BoltzTraP2, band interpolation and search for valleys (8 atoms, 10 bands, 160 irreducible k-points): 4 s on 4 vCPUs (AMD EPYC).", "Together these used 9.1 vCPU-minutes."]}}